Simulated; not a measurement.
{"formula": "PbTaSe2", "space_group": "P-6m2", "property": "sound speeds, the Debye temperature, and rough estimates of the thermal conductivity", "method": {"name": "Christoffel's equation for sound, starting from the crystal as relaxed in revPBE", "program": "dft", "run_in": "revPBE", "by_quantity": ["Debye temperature, longitudinal speed of sound, transverse speed of sound: revPBE, from the elastic constants"], "in_general": "The elastic constants, from strained cells in the ground state's own method, give the speeds and the Debye temperature. Cahill's model gives the conductivity of a glass, and Slack's formula a rough one for the crystal, with no scattering calculated and the anharmonicity guessed from Poisson's ratio. In our test on 51 measured crystals, with r²SCAN's elastic constants, Slack's was typically off by a factor of 2.6, either way. The ground state's own program gives the stresses. Our own scripts fit the elastic constants to them, and apply the published formulas."}, "structure": {"cell": {"a": 3.506, "c": 9.587}, "sites": [["Pb", "1a", 0, 0, 0], ["Ta", "1d", "1/3", "2/3", 0.5], ["Se", "2g", 0, 0, 0.3268]], "relaxed_in": "revPBE", "starting_structure": "a measured one from the Crystallography Open Database"}, "values": {"longitudinal_sound_speed_of_a_polycrystal_in_km/s": 3.07, "shear_sound_speed_of_a_polycrystal_in_km/s": 1.59, "Debye_mean_of_the_sound_speeds_in_km/s": 1.65, "highest_sound_speed_in_any_direction_in_km/s": 3.63, "lowest_sound_speed_in_any_direction_in_km/s": 0.92, "acoustic_impedance_of_a_polycrystal_in_MRayl": 27.3, "Debye_temperature_from_the_elastic_constants_in_K": 167, "least_lattice_thermal_conductivity_at_300_K_by_Cahill's_model_in_W/(m_K)": 0.39, "lattice_thermal_conductivity_at_300_K_by_Slack's_formula_in_W/(m_K)": null}, "notes_on_the_results": {"notes": ["Sound, from the elastic constants by the DFT code's revPBE: in a polycrystal 3.07 km/s lengthwise and 1.59 in shear, from a bulk modulus of 53.9 GPa, a shear modulus of 22.4 GPa and a density of 8.88 g/cm³. Its acoustic impedance is 27.3 MRayl.", "The three waves' speeds in km/s are 3.63, 2.15 and 0.92 along a; 3.60, 0.92 and 0.92 along c. Over all directions they range from 0.92 to 3.63.", "Debye temperature: 167 K, from a mean speed of 1.65 km/s, which is over the single crystal's directions and weights the slowest waves most.", "Cahill's model gives 0.39 W/(m K) at 300 K for the conductivity that its lattice would have as a glass, which is roughly the least that it could have.", "In revPBE it is a metal, whose electrons carry and scatter heat, so Slack's estimate is left out."]}, "run_times": {"this_calculation": ["revPBE relaxation in a fixed cell for the elastic constants, 4 runs (4 atoms, 3,528 k-points): from 11 s (4 steps) to 82 s (5 steps) on 16 vCPUs, summing to 3.2 min."]}}